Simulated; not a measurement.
{"formula": "MgBi2", "space_group": "Cmcm", "property": "plasma frequency and Fermi velocity", "method": {"name": "r²SCAN+rVV10", "program": "The DFT code and BoltzTraP2 26.3.1", "known_error": "In our tests on 28 metals, its plasma frequencies missed the measured ones by 13% in the median and were mostly too high, most of all in the magnets Fe and FeSn, at 1.7 and 2.6 times the measured."}, "notes": ["BoltzTraP2 interpolated the bands from 523 irreducible k-points. The sums over the Fermi surface are at 300 K, without spin–orbit coupling. The plasma frequency is Drude's, unscreened. All electrons are taken to have one mean free path λ, which isn't calculated. Correlations that make electrons heavier are left out."], "caution": "The crystal's structure or ground state is in some doubt; see the notes after the results.", "structure": {"cell": {"a": 11.926, "b": 5.429, "c": 5.415}, "sites": [["Mg", "4c", 0, 0.1969, 0.25], ["Bi", "8g", 0.1306, 0.7016, 0.25]], "relaxed_in": "r²SCAN+rVV10", "starting_structure": "a calculated one from the Alexandria database"}, "values": {"plasma_frequency_eV": 5.97, "rms_fermi_velocity_1e5_m_per_s": 10.1, "resistivity_times_mean_free_path_1e-16_ohm_m2": 14.6, "lowest_plasma_frequency_eV": 3.82, "highest_plasma_frequency_eV": 7.15, "resistivity_times_mean_free_path_along_best_axis_1e-16_ohm_m2": 10.6, "resistivity_times_mean_free_path_along_worst_axis_1e-16_ohm_m2": 31.0}, "ground_state": {"method": "r²SCAN+rVV10", "program": "dft", "energy_above_hull_meV_per_atom": 133, "magnetic_order": "none"}, "notes_on_the_results": {"notes": ["The plasma frequency is 7.15 eV along c, 6.40 along b and 3.82 along a, with a root mean square of 5.97. On their own k-mesh, these sums have 0.39 states per eV and atom at the Fermi level.", "The resistivity times λ is 10.6 × 10⁻¹⁶ Ω m² along c, 12.7 along b and 31.0 along a, with a harmonic mean of 14.6.", "The remaining notes are on the crystal's structure and ground state.", "Another structure of this formula, one from the Materials Project in space group C2/m, lies 23 meV per atom below the crystal."]}, "run_times": {"this_property": ["r²SCAN+rVV10 single point with band energies (6 atoms, 256 k-points, bands at 83 k-points): 20 s on 4 vCPUs (Intel Xeon).", "r²SCAN+rVV10 single point with band energies, 4 runs (6 atoms, 256 k-points): from 7 s to 32 s (both of those: bands at 320 k-points) on 16 vCPUs, summing to 73 s.", "BoltzTraP2, band interpolation and Boltzmann transport, 3 runs (6 atoms, 4 bands): from 8 s (83 irreducible k-points) to 16 s (523 irreducible k-points) on 4 vCPUs (AMD EPYC), summing to 35 s.", "Together these used 23 vCPU-minutes."]}}